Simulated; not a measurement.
{"formula": "TbCu4Al8", "space_group": "I4/mmm", "property": "plasma frequency and Fermi velocity", "method": {"name": "r²SCAN", "program": "Our DFT code and BoltzTraP2 26.3.1", "known_error": "In our tests on 28 metals, its plasma frequencies missed the measured ones by 13% in the median and were mostly too high, most of all in the magnets Fe and FeSn, at 1.7 and 2.6 times the measured."}, "notes": ["BoltzTraP2 interpolated the bands from 1765 irreducible k-points. The sums over the Fermi surface are at 300 K, without spin–orbit coupling. The plasma frequency is Drude's, unscreened. All electrons are taken to have one mean free path λ, which isn't calculated. Correlations that make electrons heavier are left out.", "The remaining notes are on the crystal's structure and ground state.", "Tb is calculated as trivalent, with its 4f electrons held in the core, so their moment and levels are left out. Its PAW file is pslibrary's, regenerated with an added f projector that was set by agreement with VASP."], "values": {"plasma_frequency_eV": 4.44, "rms_fermi_velocity_1e5_m_per_s": 6.8, "resistivity_times_mean_free_path_1e-16_ohm_m2": 17.7, "lowest_plasma_frequency_eV": 4.38, "highest_plasma_frequency_eV": 4.57, "resistivity_times_mean_free_path_along_best_axis_1e-16_ohm_m2": 16.6, "resistivity_times_mean_free_path_along_worst_axis_1e-16_ohm_m2": 18.3}, "structure": {"cell": {"a": 8.741, "c": 5.095}, "sites": [["Tb", "2a", 0, 0, 0], ["Cu", "8f", 0.25, 0.25, 0.25], ["Al", "8i", 0.3483, 0, 0], ["Al", "8j", 0.2806, 0.5, 0]], "relaxed_in": "r²SCAN", "starting_structure": "a calculated one from the Materials Project"}, "ground_state": {"method": "r²SCAN", "program": "our DFT code", "energy_above_hull_meV_per_atom": 0, "magnetic_order_without_4f_moments": "none"}, "notes_on_the_results": {"notes": ["The plasma frequency is 4.38 eV in the ab plane and 4.57 along c, with a root mean square of 4.44. On their own k-mesh, these sums have 0.24 states per eV and atom at the Fermi level.", "The resistivity times λ is 18.3 × 10⁻¹⁶ Ω m² in the ab plane and 16.6 along c, with a harmonic mean of 17.7."]}, "run_times": {"this_property": ["Our DFT code, r²SCAN single point with band energies, 5 runs (13 atoms, 256 k-points): from 24 s (bands at 51 k-points) to 48 s (bands at 320 k-points) on 4 vCPUs (Intel Xeon), summing to 2.8 min.", "Our DFT code, r²SCAN single point with band energies, 5 runs (13 atoms, 256 k-points): from 6 s (bands at 120 k-points) to 16 s (bands at 882 k-points) on 16 vCPUs (AMD EPYC), summing to 60 s.", "BoltzTraP2, band interpolation and Boltzmann transport, 5 runs (13 atoms): from 6 s (7 bands, 51 irreducible k-points) to 24 s (7 bands, 1,765 irreducible k-points) on 4 vCPUs (Intel Xeon), summing to 63 s.", "Together these used 31 vCPU-minutes."]}}